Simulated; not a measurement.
{"formula": "CsPdNpTe3", "space_group": "P2_1/m", "property": "relaxed structure and formation energy", "method": {"name": "r²SCAN+rVV10", "program": "dft", "known_error": "On compounds of Pa to Cm in our tests, with or without rVV10, it missed over 50 measured formation enthalpies by 0.07 to 0.08 eV per atom and 147 volumes by 2.2% on average. Its competing phases and elements may have used any of our builds."}, "notes": ["A learned potential took the relaxation's first steps, and DFT finished it. No distortion of lower symmetry was looked for, except any that an order of spins or orbitals brings, so the crystal may be unstable against one.", "In our tests the cohesive energies of 22 transition metals missed by 0.4 eV per atom on average, and a compound carries its elements' errors in proportion.", "In our tests the cohesive energies of Th to Cm missed by up to 1 eV per atom.", "The states at the Fermi level are averaged over about 0.1 eV.", "A label such as Te1 counts that element's sites, in the structure's order.", "The formation energy is relative to bcc Cs, fcc Pd (ferromagnetic in r²SCAN+rVV10, unlike the real metal; the moments lower that metal by about 10 meV per Pd atom), α-Np and trigonal Te.", "Our list of phases has no other structure of this formula, so none was compared.", "A partly filled 5f shell has several states in r²SCAN, and a calculation can end in one that is up to 0.1 eV per atom above the lowest, with another gap and another ranking of the magnetic orders. In our tests, r²SCAN's volumes for metals with moments on uranium, plutonium or americium ran from 6% too small to 15% too large.", "The moments on neptunium are the spins alone, without the orbital moment, which opposes the spin and is usually as large or larger. The real moments on neptunium, and their order, may be quite different, and in many such metals they vanish.", "Neptunium has no stable isotope, so this crystal is radioactive.", "r²SCAN+rVV10 can give a metal moments that are too large, or that the real one lacks, and can choose the wrong order."], "caution": "Some of these results are doubtful; see the notes after them.", "structure": {"cell": {"a": 10.166, "b": 4.402, "c": 10.667, "beta": 114.11}, "sites": [["Cs", "2e", 0.2219, 0.25, 0.2554], ["Pd", "2e", 0.0883, 0.25, 0.5988], ["Np", "2e", 0.6884, 0.25, 0.1483], ["Te", "2e", 0.1112, 0.25, 0.8672], ["Te", "2e", 0.5212, 0.25, 0.8327], ["Te", "2e", 0.8053, 0.25, 0.4632]], "relaxed_in": "r²SCAN+rVV10", "before_relaxation": {"source": "a calculated one from the Alexandria database", "space_group": "P2_1/m", "cell": {"a": 10.209, "b": 4.431, "c": 10.814, "beta": 113.49}, "sites": [["Cs", "2e", 0.2157, 0.25, 0.2523], ["Pd", "2e", 0.0846, 0.25, 0.5952], ["Np", "2e", 0.6862, 0.25, 0.1544], ["Te", "2e", 0.1208, 0.25, 0.8644], ["Te", "2e", 0.5254, 0.25, 0.8438], ["Te", "2e", 0.7985, 0.25, 0.4566]]}}, "values": {"formation_energy_eV_per_atom": -1.009, "energy_above_hull_meV_per_atom": 80, "cohesive_energy_eV_per_atom": 3.95, "band_gap_eV": 0.0, "states_at_fermi_level_per_eV_per_atom": 0.29, "unenhanced_sommerfeld_coefficient_mJ_per_K2_per_mol_of_atoms": 0.68, "density_g_per_cm3": 6.55, "volume_Å3_per_atom": 36.31, "magnetic_order": "antiferromagnetic", "kind_of_order_is_decided_in_this_method": true, "net_moment_μB_per_formula_unit": 0.0, "formation_energy_with_spin_orbit_eV_per_atom": -0.992, "band_gap_with_spin_orbit_eV": 0.0, "states_at_fermi_level_with_spin_orbit_per_eV_per_atom": 0.29, "dimensions_of_bonding": 3, "is_polar": false, "nearest_neighbours_Å": {"Pd–Te": 2.64, "Np–Te": 3.05, "Cs–Te": 3.8}, "neighbours": {"Cs": "7 Te (2 at 3.80, 2 at 3.81 and 3 at 3.82 Å)", "Pd": "4 Te (1 at 2.64, 2 at 2.65 and 1 at 2.78 Å), 2 Pd at 3.07 Å and 2 Np at 3.50 Å [PdTe₄ tetrahedron, angles 100 to 113°]", "Np": "6 Te at 3.05 to 3.13 Å and 2 Pd at 3.50 Å [NpTe₆ octahedron, angles 84 to 95°]", "Te1": "1 Pd at 2.78 Å, 2 Np at 3.05 Å and 3 Cs (2 at 3.80 and 1 at 3.82 Å)", "Te2": "3 Np (1 at 3.09 and 2 at 3.13 Å) and 2 Cs at 3.81 Å", "Te3": "3 Pd (1 at 2.64 and 2 at 2.65 Å), 1 Np at 3.07 Å and 2 Cs at 3.82 Å"}, "lowest_mixture_of_other_formulas": [{"formula": "CsNpTe2", "space_group": "P6_3/mmc", "share_of_atoms": 0.667, "formation_energy_eV_per_atom": -1.447, "structure_is_from": "Alexandria"}, {"formula": "Pd3Te2", "space_group": "R32", "share_of_atoms": 0.208, "formation_energy_eV_per_atom": -0.389, "structure_is_from": "OQMD"}, {"formula": "PdTe2", "space_group": "P-3m1", "share_of_atoms": 0.125, "formation_energy_eV_per_atom": -0.349, "structure_is_from": "the Materials Project"}], "energy_above_that_mixture_meV_per_atom": 80}, "notes_on_the_results": {"notes": ["The values with spin–orbit coupling rest on a further run, with no atom moved and the spins started along c. All the others leave it out. With Pa to Cm we haven't tested the coupling's effect on the formation energy against measurement, and it can differ much between functionals and between programs. The coupling's change in the states at the Fermi level is only rough, above all near a band's edge, since its tetrahedra aren't corrected for the bands' curvature.", "The hull is built from a list of measured and predicted phases of these elements, in the same method. Most of those were relaxed by a learned potential and then loosely by DFT, which in a few left the potential's cell as it was. Where a further search of such a phase's structure and magnetic order ended lower and lowers the hull, that result counts.", "Through its 4 Te, Pd shares edges with 2 Pd and 2 Np, and corners with 2 Pd (Pd–Te–Pd 112°) and 1 Np. Through its 6 Te, Np shares edges with 2 Pd and 4 Np, and a corner with 1 Pd. That count leaves out Cs.", "Against the structure on which the magnetic orders were first compared, the lowest one's relaxation strains the crystal by up to 1.3% and shifts atoms by up to 0.06 Å.", "Its electrons could fill whole bands, but these overlap the next by at least 0.81 eV. DFT can miss strong correlation in the 5f bands of neptunium, so the real states at the Fermi level may be quite different."]}, "run_times": {"relaxation_and_ground_state": ["The learned potential PET-OMat, first guess at the structure, which DFT may not use (12 atoms): 9 s on 4 vCPUs (Intel Xeon).", "r²SCAN+rVV10 single point (12 atoms, 30 k-points, spin-polarised): 7.3 min on 4 vCPUs (Intel Xeon).", "r²SCAN+rVV10 single point, 12 runs (spin-polarised, light settings): from 1.7 min (12 atoms, 120 k-points) to 46 min (48 atoms, 36 k-points) on 16 vCPUs (Intel Xeon), summing to 2.0 h.", "r²SCAN+rVV10 single point (24 atoms, 60 k-points, spin-polarised, light settings): 3.5 min on 32 vCPUs (Intel Xeon).", "r²SCAN+rVV10 relaxation, 7 runs (spin-polarised): from 11 min (12 atoms, 100 k-points, 11 steps) to 4.7 h (48 atoms, 36 k-points, 8 steps) on 16 vCPUs, summing to 7.5 h.", "r²SCAN+rVV10 relaxation, 2 runs (spin-polarised): 59 min (24 atoms, 120 k-points, 7 steps) and 8.6 h (48 atoms, 100 k-points, 3 steps) on 32 vCPUs (Intel Xeon).", "r²SCAN+rVV10 relaxation, with its SCF unconverged (48 atoms, 36 k-points, spin-polarised, 4 steps): 5.3 h on 16 vCPUs (Intel Xeon).", "r²SCAN+rVV10 relaxation, out of memory (48 atoms, 36 k-points, spin-polarised): 8 s on 32 vCPUs (Intel Xeon).", "r²SCAN+rVV10 single point, out of memory (48 atoms, 60 k-points, spin-polarised): 5 s on 32 vCPUs (Intel Xeon).", "r²SCAN+rVV10 single point with band energies, with its SCF unconverged (24 atoms, 120 k-points, bands at 111 k-points, spin-polarised): 14 min on 16 vCPUs (Intel Xeon).", "r²SCAN+rVV10 single point with band energies (24 atoms, 120 k-points, bands at 111 k-points, spin-polarised): 28 min on 32 vCPUs (Intel Xeon).", "r²SCAN+rVV10 single point with density of states (24 atoms, 30 k-points, 240-point k-mesh for the density of states, spin-polarised): 6.4 min on 16 vCPUs (Intel Xeon).", "r²SCAN+rVV10+SOC single point with density of states (24 atoms, 30 k-points, 240-point k-mesh for the density of states): 2.0 h on 16 vCPUs (Intel Xeon).", "Together these used 600 vCPU-hours."]}}